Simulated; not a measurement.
{"formula": "C16H12O5Zn", "space_group": "P2/c", "property": "band gap under pressure", "method": {"name": "r²SCAN+rVV10, from cells of slightly less and more volume with the shape and atoms relaxed, at 0 K", "program": "dft", "known_error": "In our tests of r²SCAN on nine mostly stiff crystals without moments, the gap's dE/d ln V was on average 1.0 eV from the measured one and its dE/dP 7 meV per GPa, though a soft crystal's error per GPa can be many times that."}, "notes": ["The remaining notes are on the crystal's structure and ground state.", "The gap in r²SCAN+rVV10 is typically 20 to 30% too narrow, by our tests."], "caution": "Some of these results are doubtful; see the notes after them.", "values": {"gap_slope_with_pressure_meV_per_GPa": -182, "gap_slope_with_log_volume_eV": 3.1, "least_direct_gap_slope_with_log_volume_eV": 1.86, "hydrostatic_bulk_modulus_GPa": 17.1}, "structure": {"cell": {"a": 14.733, "b": 6.33, "c": 7.013, "beta": 92.39}, "sites": [["Zn", "2e", 0, 0.1902, 0.25], ["H", "4g", 0.0268, 0.4035, 0.6565], ["H", "4g", 0.1728, 0.4626, 0.4507], ["H", "4g", 0.2834, 0.1146, 0.179], ["H", "4g", 0.3264, 0.3963, 0.9164], ["H", "4g", 0.4389, 0.0238, 0.6421], ["H", "4g", 0.4604, 0.2835, 0.9467], ["C", "4g", 0.1253, 0.083, 0.5916], ["C", "4g", 0.2184, 0.1659, 0.569], ["C", "4g", 0.2315, 0.3682, 0.4943], ["C", "4g", 0.2938, 0.0421, 0.6217], ["C", "4g", 0.3181, 0.4467, 0.4751], ["C", "4g", 0.3804, 0.1204, 0.6005], ["C", "4g", 0.3948, 0.3248, 0.5295], ["C", "4g", 0.4874, 0.4006, 0.5202], ["O", "2e", 0, 0.5012, 0.25], ["O", "4g", 0.0572, 0.1936, 0.538], ["O", "4g", 0.1181, 0.0972, 0.1678]], "relaxed_in": "r²SCAN+rVV10", "starting_structure": "a measured one from the Crystallography Open Database"}, "ground_state": {"method": "r²SCAN+rVV10", "program": "dft", "energy_above_hull_meV_per_atom": 159, "band_gap_eV": 2.06, "magnetic_order": "none"}, "notes_on_the_results": {"notes": ["With 2% less and more volume (steps of 0.02 in ln V), and the shape and atoms relaxed, the pressure changes by +0.35 and −0.33 GPa, which is a bulk modulus of 17.1 GPa. Each 1% of volume changes a by 0.02%, b by 0.02% and c by 0.97%, and the angles too.", "The r²SCAN+rVV10 gap changes by −65 meV when squeezed and by +59 meV when stretched, so dE/d ln V is 3.10 eV and dE/dP is −181.6 meV per GPa.", "The least direct gap changes by −39 meV when squeezed and by +35 meV when stretched, so its dE/d ln V is 1.86 eV and its dE/dP is −108.9 meV per GPa.", "Its elastic constants didn't settle whether the structure is mechanically stable, and these results are for it with its symmetry kept."]}, "run_times": {"this_property": ["r²SCAN+rVV10 relaxation in a fixed cell, 9 runs (68 atoms, 60 k-points): from 46 s (5 steps) to 94 s (8 steps) on 16 vCPUs (AMD EPYC), summing to 8.9 min.", "r²SCAN+rVV10 single point with band energies, 3 runs (68 atoms, 18 k-points, bands at 27 k-points): 14 to 17 s each on 16 vCPUs (AMD EPYC), summing to 47 s.", "Together these used 2.6 vCPU-hours."]}}